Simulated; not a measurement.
{"material": "amorphous SiO₂/largely crystalline HfO₂ with an oxide layer of 50% Be and 50% Ra", "family": "dipole layers between amorphous silica and largely crystalline hafnia", "design": {"dopant": "Ra", "codopant": "Be", "share": 50}, "added_cations_1e14_per_cm2": {"Be": 3.63, "Ra": 3.63}, "method": "Learned potentials made this structure. NEP89 quenched the two films, and PET-MAD relaxed them, and then, with every mass set to 25 u, melted the middle of the stack at 5000 K, held it at 3200 K for 4.5 ps, cooled it to 1400 K in 9 ps and then to 100 K, and relaxed it. r²SCAN at 500 eV (PAW, Γ point, dipole correction) then relaxed it for up to 12 steps, towards 0.12 eV/Å. Atoms tagged 0 stayed where the potentials put them, and those tagged 2 moved as one body. The undoped stacks' and crystalline oxides' values were calculated beforehand in the DFT code, with the same PAW files. A threshold shift is the vacuum step of a blank, which is the same stack with a layer of HfO₂, less this stack's.", "check_against_measurements": "This method missed its check: for six elements, differences between mean shifts were 0.32 V off, where 0.25 was allowed and predicting no change gives 0.44. That supports a large change's direction, and not its size. The other quantities are unchecked. No measured shift was compared for Be. No measured shift was compared for Ra.", "limits": "There is no silicon channel, gate metal or fixed charge, and the layer was put at the interface by hand. The potentials have no explicit long-range electrostatics. PET-MAD's energies favour large dipoles more than r²SCAN's do, so it probably exaggerates differences between layers. The slab's free faces can set its gap. The melt's height is fixed by an assumed volume for each oxide, which the added thickness mostly repeats.", "note": "This is one small glass. Its step scatters from glass to glass by 0.6 to 1.2 V, depending on the layer, so only the mean of many is a prediction. A state's shares are as the DFT code divides it among the atoms, and another division would give other shares.", "zero_of_the_shifts": "The blank only adds HfO₂ to HfO₂, which should shift nothing, yet its vacuum step lies 0.26 ± 0.05 V from that of the stack with no layer, for an unknown cause. So the zero of these shifts is unsure by about that much, and those from the blank were mostly more negative than the measured ones.", "threshold_shift_of_all_cells_V": {"mean": -0.628, "standard_error": 0.077, "cells": 128, "mean_from_the_stack_with_no_layer": -0.363}, "r2SCAN": {"vacuum_step_hafnia_less_silica_eV": -2.042, "slab_gap_eV": 3.552, "highest_filled_state_shares": {"O": 0.95, "Si": 0.04, "Hf": 0.0, "Ra": 0.01, "Be": 0.0}, "lowest_empty_state_shares": {"O": 0.4, "Si": 0.0, "Hf": 0.6, "Ra": 0.0, "Be": 0.0}, "threshold_shift_V": 0.897, "largest_force_left_eV_per_angstrom": 0.227, "dopants": {"Be": {"effective_coordination_number": 2.97, "oxygen_bond_angstrom": 1.553, "share_of_its_oxygens_on_Si": 0.83, "share_of_its_oxygens_on_Hf": 0.25}, "Ra": {"effective_coordination_number": 6.56, "oxygen_bond_angstrom": 2.862, "share_of_its_oxygens_on_Si": 0.41, "share_of_its_oxygens_on_Hf": 0.66}}, "Si_O_Si_bridges": 41, "oxygens_on_one_Si": 14, "O_O_bonds": 0}, "structure_from_the_learned_potentials": {"cell_angstrom": [10.5, 10.5, 29.0], "elements": "O O O O O O O O O Si O O Si Si O Si Si Si O O O O O O O Si O O O O O Si O O O O O O O O O O Si Si Si O Si O O O Si O O O Si Si O O Si Si Si O Si O Si Si O O Si O Si Si O Hf O O Hf Hf Hf O O Hf Hf O O O O Hf O O O O Hf Hf Hf Hf Hf O O O O Hf Hf O O O Hf O Hf O O O Hf Hf O O Hf O O Hf O Hf O O O Hf Hf O O O O O O Hf O O O O O O O O O O Ra O Ra O Be Ra O Be Be O O Be O O Ra O", "tags": "0110111011010100010100100010011100100001110011011111110100010000010011112111221212211112112211111122211222221222112122222212122111112212221211111111111111111111", "positions_angstrom": [[2.528, 2.356, 7.878], [2.976, 8.063, 11.014], [9.88, 10.417, 14.246], [9.384, 2.866, 5.605], [2.546, 3.055, 11.917], [4.764, 2.194, 18.927], [9.1, 6.092, 12.398], [5.701, 1.542, 8.263], [3.978, 1.686, 10.242], [1.685, 7.803, 10.076], [9.777, 0.232, 5.874], [0.796, 6.606, 10.782], [1.121, 2.605, 8.652], [9.512, 1.382, 13.699], [4.651, 5.591, 5.335], [5.046, 5.304, 8.489], [5.757, 1.38, 6.65], [9.642, 9.21, 9.843], [10.267, 6.33, 7.69], [8.818, 10.271, 10.712], [6.161, 8.542, 7.992], [0.676, 4.146, 8.495], [3.87, 6.278, 12.73], [8.3, 8.687, 6.323], [2.06, 7.514, 8.476], [2.782, 2.344, 6.259], [2.403, 0.461, 12.032], [6.246, 7.569, 5.55], [6.214, 5.723, 7.457], [9.012, 7.77, 10.263], [0.737, 9.129, 10.138], [9.656, 6.43, 10.947], [2.756, 3.814, 5.571], [6.211, 10.37, 6.176], [6.518, 1.172, 10.656], [10.495, 1.789, 7.81], [9.468, 9.701, 8.329], [2.093, 6.323, 6.166], [4.251, 1.66, 6.037], [4.812, 9.796, 9.607], [1.259, 1.902, 10.078], [4.587, 8.752, 13.203], [6.706, 8.83, 6.496], [8.045, 3.649, 6.191], [4.244, 7.694, 11.973], [8.444, 1.534, 12.461], [3.29, 5.213, 6.154], [0.183, 8.312, 15.95], [0.192, 2.492, 13.367], [4.545, 6.861, 8.952], [2.558, 1.668, 11.012], [5.494, 4.444, 9.726], [6.866, 9.921, 12.531], [5.563, 7.78, 10.974], [1.117, 7.121, 7.204], [7.654, 0.439, 11.557], [1.428, 1.684, 5.61], [7.371, 4.934, 5.363], [9.78, 4.975, 8.456], [1.764, 2.997, 13.342], [6.162, 5.963, 5.852], [6.855, 2.518, 6.215], [9.676, 9.382, 6.758], [8.59, 4.231, 7.631], [10.389, 1.69, 6.178], [5.29, 8.221, 9.348], [3.717, 4.89, 7.684], [0.492, 8.458, 6.513], [5.552, 10.056, 13.473], [9.212, 5.207, 9.952], [5.237, 0.869, 9.652], [0.75, 6.835, 15.625], [3.619, 9.252, 23.665], [6.65, 4.879, 16.142], [10.099, 2.991, 19.238], [4.61, 4.864, 15.576], [1.87, 2.852, 23.235], [1.871, 8.1, 23.232], [3.944, 6.716, 15.982], [7.122, 6.811, 23.601], [2.487, 1.871, 14.27], [3.619, 5.436, 22.134], [5.37, 8.1, 23.233], [5.972, 0.171, 17.547], [8.23, 9.394, 16.216], [1.936, 4.472, 13.942], [6.517, 2.838, 16.267], [0.124, 0.187, 22.134], [6.833, 7.764, 18.3], [1.648, 7.894, 18.896], [0.118, 4.002, 23.658], [5.369, 9.567, 21.845], [1.716, 1.712, 19.432], [5.359, 0.324, 19.435], [5.54, 3.816, 19.645], [5.388, 6.844, 19.317], [7.454, 1.066, 16.139], [7.018, 5.549, 20.079], [0.121, 6.813, 23.601], [3.622, 1.562, 23.607], [1.871, 4.316, 21.843], [6.313, 8.784, 16.621], [2.926, 9.201, 18.27], [8.873, 9.571, 21.841], [1.873, 1.589, 21.653], [8.874, 6.842, 21.647], [8.87, 2.85, 23.228], [0.121, 9.254, 23.659], [8.819, 1.464, 19.515], [7.118, 4.0, 23.654], [5.367, 1.588, 21.647], [7.122, 1.561, 23.598], [8.811, 4.599, 19.365], [2.007, 5.696, 18.913], [5.37, 6.839, 21.649], [8.763, 1.15, 17.588], [5.369, 2.85, 23.228], [8.87, 4.319, 21.84], [8.876, 1.591, 21.645], [0.12, 5.436, 22.133], [1.873, 6.838, 21.65], [7.121, 0.184, 22.132], [0.086, 0.438, 19.946], [3.62, 4.003, 23.66], [5.947, 6.997, 15.797], [7.12, 5.436, 22.133], [3.62, 0.185, 22.138], [0.079, 5.592, 19.808], [10.142, 5.94, 14.894], [4.041, 8.786, 16.571], [3.862, 5.304, 20.036], [4.651, 8.808, 19.286], [1.873, 9.564, 21.841], [8.872, 8.103, 23.229], [7.253, 0.154, 20.036], [3.62, 6.811, 23.605], [0.121, 1.561, 23.604], [5.368, 4.317, 21.838], [2.099, 3.583, 18.635], [7.121, 9.252, 23.658], [7.429, 3.021, 19.647], [3.326, 0.305, 19.976], [2.039, 0.551, 17.852], [8.428, 4.935, 17.49], [6.051, 4.187, 12.059], [6.128, 10.18, 15.006], [9.53, 8.304, 18.934], [1.24, 5.972, 16.992], [9.631, 9.366, 15.387], [10.428, 3.559, 16.284], [7.69, 5.056, 14.487], [2.63, 5.799, 13.586], [3.178, 0.868, 13.267], [4.707, 0.908, 13.317], [3.716, 6.635, 17.956], [8.965, 5.733, 13.88], [2.229, 6.866, 14.783], [5.669, 4.991, 18.101], [3.935, 2.322, 16.317], [8.673, 2.065, 14.921]]}, "structure_after_r2SCAN": {"cell_angstrom": [10.5, 10.5, 29.0], "elements": "O O O O O O O O O Si O O Si Si O Si Si Si O O O O O O O Si O O O O O Si O O O O O O O O O O Si Si Si O Si O O O Si O O O Si Si O O Si Si Si O Si O Si Si O O Si O Si Si O Hf O O Hf Hf Hf O O Hf Hf O O O O Hf O O O O Hf Hf Hf Hf Hf O O O O Hf Hf O O O Hf O Hf O O O Hf Hf O O Hf O O Hf O Hf O O O Hf Hf O O O O O O Hf O O O O O O O O O O Ra O Ra O Be Ra O Be Be O O Be O O Ra O", "tags": "0110111011010100010100100010011100100001110011011111110100010000010011112111221212211112112211111122211222221222112122222212122111112212221211111111111111111111", "positions_angstrom": [[2.528, 2.356, 7.878], [3.06, 8.18, 11.019], [10.039, 10.851, 14.135], [9.384, 2.866, 5.605], [2.584, 3.269, 11.867], [5.128, 3.02, 18.691], [9.156, 6.224, 12.315], [5.701, 1.542, 8.263], [3.975, 1.709, 10.253], [1.774, 7.884, 10.069], [9.777, 0.232, 5.874], [0.89, 6.68, 10.773], [1.121, 2.605, 8.652], [9.591, 1.77, 13.566], [4.651, 5.591, 5.335], [5.046, 5.304, 8.489], [5.757, 1.38, 6.65], [9.732, 9.295, 9.841], [10.267, 6.33, 7.69], [8.934, 10.368, 10.714], [6.161, 8.542, 7.992], [0.676, 4.146, 8.495], [3.94, 6.606, 12.924], [8.3, 8.687, 6.323], [2.06, 7.514, 8.476], [2.782, 2.344, 6.259], [2.388, 0.681, 12.146], [6.246, 7.569, 5.55], [6.214, 5.723, 7.457], [9.098, 7.847, 10.21], [0.826, 9.211, 10.123], [9.763, 6.532, 10.887], [2.756, 3.814, 5.571], [6.211, 10.37, 6.176], [6.593, 1.29, 10.576], [10.495, 1.789, 7.81], [9.468, 9.701, 8.329], [2.093, 6.323, 6.166], [4.251, 1.66, 6.037], [4.869, 9.839, 9.632], [1.274, 1.973, 10.104], [4.763, 8.944, 13.295], [6.706, 8.83, 6.496], [8.045, 3.649, 6.191], [4.342, 7.888, 12.013], [8.526, 1.766, 12.295], [3.29, 5.213, 6.154], [0.534, 9.013, 15.956], [0.249, 2.886, 13.234], [4.582, 6.872, 9.006], [2.58, 1.821, 11.059], [5.528, 4.433, 9.695], [6.928, 10.09, 12.431], [5.635, 7.878, 11.0], [1.117, 7.121, 7.204], [7.746, 0.594, 11.475], [1.428, 1.684, 5.61], [7.371, 4.934, 5.363], [9.78, 4.975, 8.456], [1.846, 3.293, 13.308], [6.162, 5.963, 5.852], [6.855, 2.518, 6.215], [9.676, 9.382, 6.758], [8.59, 4.231, 7.631], [10.389, 1.69, 6.178], [5.321, 8.257, 9.365], [3.717, 4.89, 7.684], [0.492, 8.458, 6.513], [5.687, 10.363, 13.447], [9.252, 5.26, 9.964], [5.248, 0.929, 9.673], [0.856, 7.472, 15.574], [3.698, 10.394, 23.567], [6.776, 5.621, 16.077], [10.052, 4.058, 18.921], [4.805, 5.653, 15.44], [1.949, 3.993, 23.137], [1.949, 9.242, 23.134], [4.263, 7.552, 15.417], [7.2, 7.953, 23.503], [2.547, 2.198, 14.284], [3.698, 6.578, 22.036], [5.449, 9.241, 23.135], [6.08, 0.825, 17.346], [8.555, 10.039, 16.277], [2.001, 4.762, 13.978], [6.578, 3.566, 16.145], [0.202, 1.328, 22.036], [6.903, 8.702, 18.321], [1.74, 8.583, 18.671], [0.196, 5.144, 23.56], [5.448, 10.708, 21.747], [1.956, 2.452, 19.321], [5.442, 1.102, 19.208], [5.621, 4.658, 19.6], [5.396, 7.692, 19.123], [7.45, 1.835, 16.067], [7.033, 6.56, 19.982], [0.2, 7.954, 23.503], [3.7, 2.704, 23.509], [1.949, 5.457, 21.745], [6.665, 9.453, 16.487], [3.029, 9.704, 17.693], [8.951, 10.712, 21.743], [1.951, 2.731, 21.555], [8.952, 7.983, 21.549], [8.949, 3.991, 23.13], [0.2, 10.395, 23.561], [8.895, 2.523, 19.383], [7.196, 5.142, 23.556], [5.446, 2.729, 21.549], [7.2, 2.702, 23.5], [8.867, 5.645, 19.245], [2.029, 6.552, 18.717], [5.449, 7.98, 21.551], [8.782, 2.03, 17.488], [5.447, 3.992, 23.13], [8.948, 5.46, 21.742], [8.954, 2.732, 21.547], [0.198, 6.577, 22.035], [1.951, 7.979, 21.552], [7.199, 1.326, 22.034], [0.167, 1.496, 19.846], [3.699, 5.145, 23.562], [6.331, 7.688, 15.652], [7.198, 6.577, 22.035], [3.699, 1.327, 22.04], [0.155, 6.582, 19.745], [10.2, 6.774, 14.727], [4.328, 9.516, 16.12], [3.872, 6.365, 19.902], [4.507, 9.663, 19.032], [1.952, 10.706, 21.743], [8.95, 9.244, 23.131], [7.294, 1.22, 19.923], [3.699, 7.952, 23.507], [0.199, 2.703, 23.506], [5.446, 5.458, 21.74], [2.29, 4.279, 18.573], [7.199, 10.393, 23.56], [7.529, 4.064, 19.637], [3.587, 1.502, 20.012], [2.339, 1.143, 17.793], [8.43, 5.895, 17.381], [6.925, 4.346, 11.728], [6.488, 10.728, 14.831], [9.68, 9.347, 18.943], [1.13, 6.532, 16.914], [9.877, 9.965, 15.384], [10.294, 4.277, 16.071], [7.93, 5.51, 14.505], [2.66, 6.112, 13.674], [3.21, 1.133, 13.341], [4.734, 1.11, 13.242], [3.738, 7.48, 17.47], [9.062, 6.286, 13.83], [2.29, 7.314, 14.721], [5.697, 5.815, 18.036], [3.869, 3.357, 16.258], [8.703, 2.518, 14.7]]}, "run_times": ["melt and quench of 2 cells with the learned potential PET-MAD, 64 runs (160 atoms): 2,158 to 6,108 s each on 4 vCPUs (AMD EPYC, Intel Xeon).", "r²SCAN relaxation, 128 runs (160 atoms): 242 to 1,417 s each on 16 vCPUs (AMD EPYC, Intel Xeon).", "HSE06 single point, 4 runs (160 atoms): 644 to 973 s each on 16 vCPUs (AMD EPYC, Intel Xeon)."]}